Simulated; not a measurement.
{"formula": "YAu2Zn2", "space_group": "I4/mmm", "property": "plasma frequency and Fermi velocity", "method": {"name": "r²SCAN", "program": "The DFT code and BoltzTraP2 26.3.1", "known_error": "In our tests on 28 metals, its plasma frequencies missed the measured ones by 13% in the median and were mostly too high, most of all in the magnets Fe and FeSn, at 1.7 and 2.6 times the measured."}, "notes": ["BoltzTraP2 interpolated the bands from 210 irreducible k-points. The sums over the Fermi surface are at 300 K, without spin–orbit coupling. The plasma frequency is Drude's, unscreened. All electrons are taken to have one mean free path λ, which isn't calculated. Correlations that make electrons heavier are left out."], "structure": {"cell": {"a": 3.898, "c": 12.65}, "sites": [["Y", "2a", 0, 0, 0], ["Au", "4e", 0, 0, 0.3908], ["Zn", "4d", 0, 0.5, 0.25]], "relaxed_in": "r²SCAN", "starting_structure": "a calculated one from the Alexandria database"}, "values": {"plasma_frequency_eV": 6.49, "rms_fermi_velocity_1e5_m_per_s": 8.57, "resistivity_times_mean_free_path_1e-16_ohm_m2": 10.4, "lowest_plasma_frequency_eV": 5.95, "highest_plasma_frequency_eV": 6.74, "resistivity_times_mean_free_path_along_best_axis_1e-16_ohm_m2": 9.71, "resistivity_times_mean_free_path_along_worst_axis_1e-16_ohm_m2": 12.3}, "ground_state": {"method": "r²SCAN", "program": "dft", "energy_above_hull_meV_per_atom": 16, "magnetic_order": "none"}, "notes_on_the_results": {"notes": ["The plasma frequency is 6.74 eV in the ab plane and 5.95 along c, with a root mean square of 6.49. On their own k-mesh, these sums have 0.42 states per eV and atom at the Fermi level.", "The resistivity times λ is 9.71 × 10⁻¹⁶ Ω m² in the ab plane and 12.3 along c, with a harmonic mean of 10.4."]}, "run_times": {"this_property": ["r²SCAN single point with band energies, 3 runs (5 atoms, 512 k-points): from 10 s (bands at 87 k-points) to 18 s (bands at 320 k-points) on 4 vCPUs (AMD EPYC), summing to 42 s.", "BoltzTraP2, band interpolation and Boltzmann transport, 2 runs (5 atoms, 5 bands): 10 s (87 irreducible k-points) and 14 s (210 irreducible k-points) on 4 vCPUs (Intel Xeon).", "Together these used 4.4 vCPU-minutes."]}}